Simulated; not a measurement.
{"formula": "SrFeF5", "space_group": "P2_1/c", "property": "refractive index and optical absorption", "method": {"name": "r²SCAN+U by independent particles, moved to HSE06's gap, without excitons, local fields, phonons or spin–orbit coupling", "program": "dft", "known_error": "We have no test on magnets, and in our tests on 54 other crystals with direct gaps over 1.2 eV, it missed the refractive index measured below the gap by 3% on average."}, "notes": ["In a magnet one shift for all transitions is crude, and those within an ion's own shell, which colour many such crystals, are missing.", "The onsets share the error of HSE06's gap. In our tests on 44 magnetic insulators of 3d metals, HSE06 missed the measured gap, mostly an edge of absorption, by 0.7 eV on average, and was usually too wide.", "Coordinates of k are in the reciprocal axes of the conventional cell.", "The remaining notes are on the crystal's structure and ground state.", "A crystal with this formula and space group has been made, but this one began from another, predicted structure, and needn't have the same arrangement of atoms.", "In our tests on five chlorides and bromides, the gap in r²SCAN with a U was up to 1.5 eV too narrow. We have tested no fluoride, whose gap may be several eV too narrow.", "r²SCAN+U can choose the wrong magnetic order, or give one to a crystal that really has none."], "caution": "The crystal's structure or ground state is in some doubt; see the notes after the results.", "values": {"refractive_index_at_long_wavelengths": 1.47, "electronic_permittivity": 2.16, "refractive_index_at_589_nm": 1.48, "refractive_index_at_589_nm_by_polarisation": {"along c": 1.47, "perpendicular to the bc plane": 1.49, "along b": 1.49}, "birefringence_at_long_wavelengths": 0.018, "birefringence_at_589_nm": 0.019, "abbe_number": 49, "onset_of_direct_absorption_at_1_per_μm_eV": 5.88, "onset_above_band_gap_eV": 0.78, "onset_of_direct_absorption_at_10_per_μm_eV": 6.08, "direct_absorption_at_589_nm_per_μm": 0, "efficiency_of_an_ideal_solar_cell_0.5_μm_thick_by_direct_absorption_percent": 0.0}, "structure": {"cell": {"a": 5.674, "b": 10.514, "c": 7.843, "beta": 109.69}, "sites": [["Sr", "4e", 0.0309, 0.0198, 0.2565], ["Fe", "4e", 0.3883, 0.2461, 0.5979], ["F", "4e", 0.1036, 0.1276, 0.5514], ["F", "4e", 0.1483, 0.1159, 0.0083], ["F", "4e", 0.349, 0.2111, 0.337], ["F", "4e", 0.3411, 0.6434, 0.363], ["F", "4e", 0.4046, 0.6039, 0.8191]], "relaxed_in": "r²SCAN+U (U = 2.5 eV on Fe)", "starting_structure": "a guess, made by putting other elements into another crystal's structure, and relaxing or resizing it with learned potentials"}, "ground_state": {"method": "r²SCAN+U", "program": "dft", "energy_above_hull_meV_per_atom": 30, "magnetic_order": "antiferromagnetic"}, "notes_on_the_results": {"notes": ["Every transition is moved up by 1.34 eV, which makes the least direct gap 5.10 eV, as in HSE06. That is also its band gap.", "The transition across r²SCAN+U's least direct gap, at the zone-boundary point k = (0.5, 0, −0.5), is forbidden or nearly so: its Kane energy 2|p|²/m is under 0.01 eV. The first transition at that point whose mean Kane energy is 1 eV or more lies 1.61 eV higher.", "Direct absorption that is under 1 per μm, but can still matter in a thick piece, begins at the least direct gap of 5.10 eV.", "The polarisations' onsets lie close together: their spread, from where one reaches 1 per μm to where all do, is 0.01 eV.", "Up to 12 eV, the mean ε₂, smoothed by 0.1 eV, has peaks of 2.3 at 6.8 eV, 1.1 at 8.7 eV, 1.2 at 9.2 eV and 0.64 at 10.0 eV.", "The remaining notes are on the crystal's structure and ground state.", "The crystal lies 30 meV per atom above another structure of this formula, a measured one (COD 1525539) in space group P2_1/c too but with its atoms arranged differently."]}, "run_times": {"this_property": ["HSE06 single point with band energies (28 atoms, 12 k-points, bands at 6 k-points, spin-polarised): 85 s on 16 vCPUs (Intel Xeon).", "r²SCAN+U single point with independent-particle optics (28 atoms, 90 k-points, 253 bands, k·p interpolation between the k-points, spin-polarised): 3.5 min on 16 vCPUs (Intel Xeon).", "r²SCAN+U single point with independent-particle optics (28 atoms, 90 k-points, 1 k-point for the optics, 91 empty bands, spin-polarised): 53 s on 16 vCPUs (AMD EPYC).", "Together these used 93 vCPU-minutes."]}}